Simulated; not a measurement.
{"molecule": "MnCp", "what": "How (cyclopentadienyl)manganese ionises, takes up an electron and breaks into ions, in the gas", "formula": "C5H5Mn", "ligands": {"Cp": "cyclopentadienyl"}, "about": "Each species is calculated as one molecule in vacuum, in its lowest form found. Molecules are chosen to fill series, and some have never been made.", "series": ["The ions of MCp, in the gas", "The ions of MnX, in the gas", "Ions by the loss of Cp from MCp, in the gas", "Ions by the loss of X from MnX, in the gas"], "method": {"program": "PySCF 2.15.1, with density fitting. Our own code converges most of its orbitals, by direct minimisation, moves the atoms, and does some of its sums in a faster order.", "structures": "Relaxed in ωB97X-D3(BJ) and def2-TZVP (def2-SVP on C and H past 12 atoms), with core potentials beyond Kr, and with diffuse s and p functions for an anion. Differences of its forces gave the harmonic vibrations. Hirshfeld's charges and spins rest on spherical, spin-restricted Hartree–Fock atoms in their ground configurations, with fractional fillings.", "search": "A neutral's shapes, conformers and spins were searched with the learned potential OrbMol-v2, and then with DFT. Each ion was relaxed in its likely spins, first in def2-SVP, from the neutral's structure, from forms that the potential proposed and, with up to 8 atoms, from stretched and bent ones. It's the lowest form that any start reached, even if its bonds changed. Other isomers weren't searched for, and may lie lower.", "energies": "Differences of single points on those structures, with all electrons and scalar relativity (X2C), in x2c-TZVPPall with diffuse s, p and d functions (on H, x2c-TZVPall with a diffuse s). Each electronic state is the lowest found in ωB97X-D3(BJ), and the other methods start from it. Open shells are unrestricted, and so is a singlet where that was found to lower it. The main method is ωB97M-V, whose VV10 term is added after convergence, and B2GP-PLYP is a double hybrid. Each species has the spin that is lowest in ωB97M-V, unless all three other functionals put another lower. PBE0, and r²SCAN more so, tend to spread a hole or an extra electron too widely, which makes such ions too stable. An anion counts only if it holds its electron, in ωB97M-V and at its own structure, since the energy of one that doesn't depends on the basis.", "CCSD(T)": "On BHandHLYP's determinant of the same state, in x2c-QZVPPall with diffuse s to f functions (on H, x2c-TZVPPall with diffuse s and p). The empty orbitals are cut to the natural ones with fillings over about 10⁻⁴, and MP2 adds the rest. The valence is correlated, with the outer core of groups 1 to 12 and the filled d shell of groups 13 and 14. It isn't extrapolated to a complete basis.", "shared_terms": "Every method's value includes the same spin–orbit shift, from two-component X2C with Boettger's screening, in a split-valence basis, with 30% exact and 70% non-collinear Slater exchange, whose spin part is scaled where a transition metal's spin would otherwise change. In tests that scaling itself lowered a state by up to 0.14 eV (2% of an ionisation energy), and which states had it isn't recorded. The shift can also miss much of a degenerate level's lowering, which matters most in small radicals of heavy metals. Adiabatic values and thresholds are for 0 K, with the same unscaled zero-point energies. Vertical ones have none. An affinity is positive where the anion lies below the neutral.", "neutrals_whose_search_was_refined_in_PBE0-D3(BJ)_in_dft": ["MnCp", "Cp"]}, "checks_against_measurements": ["On 24 measured vertical ionisation energies of transition metals' compounds (d⁰ and d¹⁰ halides and oxides, metallocenes and two carbonyls), ωB97M-V is off by a mean of 0.22 eV (2.3%), which passes the limit of 5% that was set beforehand, as do its trends. Its mean signed error is -0.7%, and its largest is 0.64 eV. Its differences between related molecules are 32% off, and 27 of the 30 that are clearly not zero have the right sign. The other methods' mean errors are PBE0-D3(BJ) 3.5% on 24, r²SCAN-D4 4.2% on 24, B2GP-PLYP-D3(BJ) 4.2% on 24, CCSD(T) 1.6% on 16.", "On 23 measured adiabatic ionisation energies of transition metals' compounds (small oxides, carbonyls, Cp compounds and three monofluorides), ωB97M-V is off by a mean of 0.22 eV (2.9%), which passes the limit of 5% that was set beforehand, as do its trends. Its mean signed error is -1.8%, and its largest is 0.68 eV. Its differences between related molecules are 16% off, and 37 of the 38 that are clearly not zero have the right sign. The other methods' mean errors are PBE0-D3(BJ) 2.4% on 23, r²SCAN-D4 2.7% on 23, B2GP-PLYP-D3(BJ) 7.1% on 23, CCSD(T) 1.7% on 14.", "On 36 measured adiabatic electron affinities of transition metals' compounds (mostly oxides and carbonyls, with only two halides), ωB97M-V is off by a mean of 0.20 eV (9.8%), which passes the limit of 12% that was set beforehand, as do its trends. It had no case like this one, so this counts as unchecked.", "On 14 measured vertical detachment energies (two thirds of them of metal halides' closed-shell anions), ωB97M-V is off by a mean of 0.13 eV (2.7%), but that is too few to judge. It gave no value for 1 more. Its mean signed error is -2.0%, and its largest is 0.22 eV. Its differences between related molecules are 17% off, and 5 of the 5 that are clearly not zero have the right sign. The other methods' mean errors are PBE0-D3(BJ) 11.1% on 14, r²SCAN-D4 15.0% on 14, B2GP-PLYP-D3(BJ) 5.4% on 14, CCSD(T) 1.2% on 14.", "On 16 measured thresholds of dissociative ionisation (of halomethanes, three hydrides and three carbonyls), ωB97M-V is off by a mean of 0.25 eV (2.1%), which passes the limit of 3% that was set beforehand, as do its trends. It had no case like this one, so this counts as unchecked.", "Vertical affinities and the other thresholds have no check of their own."], "check_of_the_search": "120 of these molecules, of up to 25 atoms, were drawn at random and calculated again from other starts, with twice the search. Of 63 main-group ones, 59 kept their ionisation energies and adiabatic affinity within 0.05 eV (about 0.5% of an ionisation energy), and in 1 a value changed by over 0.2 eV or only one search found the ion. Of 57 with a transition metal, 54 kept their ionisation energies and adiabatic affinity within 0.05 eV (about 0.5% of an ionisation energy), and in none a value changed by over 0.2 eV or only one search found the ion.", "check_in_a_second_code": "Psi4 1.11 repeated ωB97M-V's single points for 56 small molecules drawn at random, from its own first guess and with no search for the electronic state. Of 99 adiabatic ionisation energies and affinities, 88 agree within 0.02 eV (about 0.2% of an ionisation energy, or 1% of an affinity), and 9 differ by over 0.1 eV. In 8 of those Psi4's total energies are the higher, as they would be if it stopped in a higher state. The median difference is 0.3 meV. ", "doubts": ["Some of these results are doubtful; see the notes after them."], "ionisation": {"vertical_ionisation_energy": {"eV": {"ωB97M-V": 6.79, "PBE0-D3(BJ)": 6.9, "r²SCAN-D4": 7.05, "B2GP-PLYP-D3(BJ)": 6.9, "CCSD(T)": 7.03}, "agreement": "They agree on its sign, and span 0.26 eV (4% of ωB97M-V's).", "of_which_eV": {"spin–orbit": 0.0}}, "adiabatic_ionisation_energy": {"eV": {"ωB97M-V": 6.61, "PBE0-D3(BJ)": 6.72, "r²SCAN-D4": 6.86, "B2GP-PLYP-D3(BJ)": 6.74, "CCSD(T)": 6.81}, "agreement": "They agree on its sign, and span 0.25 eV (4% of ωB97M-V's).", "of_which_eV": {"zero-point": 0.02, "spin–orbit": 0.0}}, "the_ion's_relaxation_from_the_neutral's_structure_in_ωB97M-V_eV": -0.2, "the_orbital_that_is_emptied_in_ωB97M-V": {"percent_on": {"Mn 4s": 87, "beyond the free atoms' filled and partly filled shells": 8}, "rms_radius_Å": 1.8, "without_that_electron_it_is_a": "sextet"}}, "attachment": {"vertical_electron_affinity": {"eV": {"ωB97M-V": 0.6, "PBE0-D3(BJ)": 0.31, "r²SCAN-D4": 0.27, "B2GP-PLYP-D3(BJ)": 0.42, "CCSD(T)": 0.53}, "agreement": "They agree on its sign, and span 0.33 eV (55% of ωB97M-V's).", "of_which_eV": {"spin–orbit": 0.0}}, "adiabatic_electron_affinity": {"eV": {"ωB97M-V": 0.77, "PBE0-D3(BJ)": 0.52, "r²SCAN-D4": 0.31, "B2GP-PLYP-D3(BJ)": 0.76, "CCSD(T)": 0.63}, "agreement": "They agree on its sign, and span 0.46 eV (60% of ωB97M-V's).", "of_which_eV": {"zero-point": 0.02, "spin–orbit": 0.0}}, "anion's_vertical_detachment_energy": {"eV": {"ωB97M-V": 1.37, "PBE0-D3(BJ)": 1.01, "r²SCAN-D4": 0.88, "B2GP-PLYP-D3(BJ)": 1.21, "CCSD(T)": 1.29}, "agreement": "They agree on its sign, and span 0.49 eV (36% of ωB97M-V's).", "of_which_eV": {"spin–orbit": 0.0}}, "the_ion's_relaxation_from_the_neutral's_structure_in_ωB97M-V_eV": -0.15, "the_extra_electron's_orbital_in_the_relaxed_anion_in_ωB97M-V": {"percent_on": {"Mn 4s": 87, "beyond the free atoms' filled and partly filled shells": 9}, "rms_radius_Å": 2.3, "without_that_electron_it_is_a": "septet"}}, "breaking": {"a_threshold_is": "The least energy that an electron has to bring, for two parts at rest in their lowest forms. An ion can appear later than that, since no barrier or rate of breaking is calculated, and attachment happens only at the molecule's resonances, which aren't calculated either. A negative threshold means that the step gives out energy. To break a bond into neutrals or an ion pair, an electron usually has to excite the molecule first, which can take several eV more than the energy given. Only the breaks that are listed were calculated, and another, such as one within a ligand or the loss of H2 or HX, may need less.", "breaks": [{"parts": [{"species": "Mn", "name": "manganese atom", "spins": {"Mn": "sextet", "Mn⁺": "septet"}, "in_ωB97M-V_eV": {"adiabatic ionisation energy": 7.56}, "notes": ["The lowest form found of Mn⁻ doesn't hold its electron in ωB97M-V."]}, {"species": "Cp", "name": "cyclopentadienyl radical", "spins": {"Cp": "doublet", "Cp⁺": "triplet", "Cp⁻": "singlet"}, "in_ωB97M-V_eV": {"adiabatic ionisation energy": 8.32, "adiabatic electron affinity": 1.78}}], "thresholds": [{"bond dissociation energy at 0 K": "MnCp → Mn + Cp", "eV": {"ωB97M-V": 2.19, "PBE0-D3(BJ)": 2.59, "r²SCAN-D4": 2.87, "B2GP-PLYP-D3(BJ)": 2.36, "CCSD(T)": 2.53}, "agreement": "They agree on its sign, and span 0.68 eV (31% of ωB97M-V's).", "of_which_eV": {"zero-point": -0.14, "spin–orbit": 0.0}}, {"dissociative ionisation": "e⁻ + MnCp → Mn⁺ + Cp + 2 e⁻", "eV": {"ωB97M-V": 9.75, "PBE0-D3(BJ)": 9.72, "r²SCAN-D4": 9.83, "B2GP-PLYP-D3(BJ)": 9.72, "CCSD(T)": 9.94}, "agreement": "They agree on its sign, and span 0.22 eV (2% of ωB97M-V's).", "of_which_eV": {"zero-point": -0.14, "spin–orbit": 0.0}, "dissociation_energy_of_MnCp⁺_into_these_in_ωB97M-V_eV": 3.14}, {"dissociative ionisation": "e⁻ + MnCp → Mn + Cp⁺ + 2 e⁻", "eV": {"ωB97M-V": 10.5, "PBE0-D3(BJ)": 10.84, "r²SCAN-D4": 11.07, "B2GP-PLYP-D3(BJ)": 10.54, "CCSD(T)": 10.93}, "agreement": "They agree on its sign, and span 0.57 eV (5% of ωB97M-V's).", "of_which_eV": {"zero-point": -0.06, "spin–orbit": 0.0}, "dissociation_energy_of_MnCp⁺_into_these_in_ωB97M-V_eV": 3.9}, {"dissociative attachment": "e⁻ + MnCp → Mn + Cp⁻", "eV": {"ωB97M-V": 0.4, "PBE0-D3(BJ)": 0.86, "r²SCAN-D4": 1.18, "B2GP-PLYP-D3(BJ)": 0.52, "CCSD(T)": 0.72}, "agreement": "They agree on its sign, and span 0.78 eV (195% of ωB97M-V's).", "of_which_eV": {"zero-point": -0.13, "spin–orbit": 0.0}, "dissociation_energy_of_MnCp⁻_into_these_in_ωB97M-V_eV": 1.17}, {"ion pair": "e⁻ + MnCp → Mn⁺ + Cp⁻ + e⁻", "eV": {"ωB97M-V": 7.97, "PBE0-D3(BJ)": 7.99, "r²SCAN-D4": 8.14, "B2GP-PLYP-D3(BJ)": 7.88, "CCSD(T)": 8.12}, "agreement": "They agree on its sign, and span 0.26 eV (3% of ωB97M-V's).", "of_which_eV": {"zero-point": -0.13, "spin–orbit": 0.0}}]}], "notes": ["In ωB97M-V the lowest dissociative ionisation here is e⁻ + MnCp → Mn⁺ + Cp + 2 e⁻, at 9.75 eV. It's the lowest in the other methods too."]}, "structures": [{"species": "MnCp", "spin": "septet", "⟨S²⟩_in_ωB97M-V": 12.01, "in_ωB97X-D3(BJ)": {"parts": [{"part": "Mn", "count": 1, "Hirshfeld_charge_e": 0.21, "Hirshfeld_spin": 5.68}, {"part": "Cp", "count": 1, "distances_Å": {"Mn–C": [2.387, 2.388, 2.388, 2.388, 2.388]}, "Hirshfeld_charge_e": -0.2, "Hirshfeld_spin": 0.32}], "zero_point_energy_eV": 2.274, "atoms_Å": "Mn 0.000 0.000 0.000; C 0.713 -2.058 0.978; C 1.106 -2.081 -0.384; C 2.062 -1.053 -0.581; C 2.260 -0.395 0.659; C 1.426 -1.017 1.623; H 0.002 -2.725 1.445; H 0.748 -2.768 -1.137; H 2.561 -0.818 -1.511; H 2.937 0.428 0.841; H 1.355 -0.750 2.668"}}, {"species": "MnCp⁺", "spin": "sextet", "⟨S²⟩_in_ωB97M-V": 8.76, "spins_relaxed": ["doublet", "quartet", "sextet", "octet"], "starts_relaxed": {"by the learned potential": 36, "by DFT": 6}, "in_ωB97X-D3(BJ)": {"parts": [{"part": "Mn", "count": 1, "Hirshfeld_charge_e": 0.83, "Hirshfeld_spin": 4.63}, {"part": "Cp", "count": 1, "distances_Å": {"Mn–C": [2.253, 2.253, 2.253, 2.253, 2.253]}, "Hirshfeld_charge_e": 0.17, "Hirshfeld_spin": 0.37}], "zero_point_energy_eV": 2.296, "atoms_Å": "Mn 0.000 0.000 0.000; C 0.592 -1.964 0.931; C 0.983 -1.979 -0.438; C 1.944 -0.946 -0.633; C 2.147 -0.293 0.616; C 1.312 -0.922 1.582; H -0.105 -2.644 1.400; H 0.635 -2.674 -1.191; H 2.452 -0.718 -1.560; H 2.838 0.517 0.804; H 1.257 -0.673 2.633"}}, {"species": "MnCp⁻", "spin": "sextet", "⟨S²⟩_in_ωB97M-V": 8.77, "spins_relaxed": ["doublet", "quartet", "sextet", "octet"], "starts_relaxed": {"by the learned potential": 36, "by DFT": 6}, "in_ωB97X-D3(BJ)": {"parts": [{"part": "Mn", "count": 1, "Hirshfeld_charge_e": -0.32, "Hirshfeld_spin": 4.91}, {"part": "Cp", "count": 1, "distances_Å": {"Mn–C": [2.752, 2.753, 2.754, 2.755, 2.756]}, "Hirshfeld_charge_e": -0.68, "Hirshfeld_spin": 0.1}], "zero_point_energy_eV": 2.259, "atoms_Å": "Mn 0.000 0.000 0.000; C 1.023 -2.331 1.047; C 1.411 -2.345 -0.313; C 2.366 -1.319 -0.507; C 2.568 -0.670 0.734; C 1.738 -1.296 1.695; H 0.296 -2.987 1.509; H 1.034 -3.016 -1.075; H 2.846 -1.066 -1.443; H 3.230 0.167 0.914; H 1.653 -1.020 2.738"}}], "notes_on_the_results": {"doubts": ["ωB97M-V is 0.42 eV from CCSD(T) for e⁻ + MnCp → Mn + Cp⁺ + 2 e⁻, so the main value is unsure."]}, "run_times": ["ωB97X-D3(BJ) relaxations of a neutral species, with its vibrations, and its single points in four functionals and with spin–orbit coupling, and its ions at that structure, its Hartree–Fock orbitals and its dipole in small fields, in PySCF (11 atoms): 854 s on 8 vCPUs (AMD EPYC).", "CCSD(T) in a quadruple-zeta basis, in PySCF, 6 runs (11 atoms): 1,083 to 2,750 s each on 16 vCPUs (AMD EPYC).", "search over the ions' shapes, conformers and spins, with the learned potential OrbMol-v2, 2 runs (10 to 11 atoms): 28 to 42 s each on 4 vCPUs (AMD EPYC).", "ωB97X-D3(BJ) relaxations of a cation, with its vibrations, and its single points in four functionals and with spin–orbit coupling, in PySCF (11 atoms): 729 s on 8 vCPUs (AMD EPYC).", "ωB97X-D3(BJ) relaxations of an anion, with its vibrations, and its single points in four functionals and with spin–orbit coupling, in PySCF (11 atoms): 1,344 s on 8 vCPUs (AMD EPYC).", "ωB97X-D3(BJ) relaxations of a neutral species, with its vibrations, and its single points in four functionals and with spin–orbit coupling, and its ions at that structure, its Hartree–Fock orbitals and its dipole in small fields, in PySCF, 2 runs (1 to 10 atoms): 144 to 519 s each on 4 vCPUs (AMD EPYC).", "CCSD(T) in a quadruple-zeta basis, in PySCF, 2 runs (1 atoms): 14 to 21 s each on 4 vCPUs (AMD EPYC).", "ωB97X-D3(BJ) relaxations of a cation, with its vibrations, and its single points in four functionals and with spin–orbit coupling, in PySCF, 2 runs (1 to 10 atoms): 63 to 537 s each on 4 vCPUs (AMD EPYC).", "ωB97X-D3(BJ) relaxations of an anion, in PySCF (1 atoms): 44 s on 4 vCPUs (AMD EPYC).", "CCSD(T) in a quadruple-zeta basis, in PySCF, 3 runs (10 atoms): 145 to 487 s each on 8 vCPUs (AMD EPYC, Intel Xeon).", "ωB97X-D3(BJ) relaxations of an anion, with its vibrations, and its single points in four functionals and with spin–orbit coupling, in PySCF (10 atoms): 441 s on 4 vCPUs (AMD EPYC)."]}